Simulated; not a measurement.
{"formula": "Cs3RbAg2As2", "space_group": "Pm", "property": "relaxed structure and formation energy", "method": {"name": "r²SCAN+rVV10", "program": "dft"}, "notes": ["A learned potential took the relaxation's first steps, and DFT finished it. No distortion of lower symmetry was looked for, except any that an order of spins or orbitals brings, so the crystal may be unstable against one.", "The hull is built from a list of measured and predicted phases of these elements, in the same method. Most of those were relaxed by a learned potential and then loosely by DFT, which in a few left the potential's cell as it was.", "In our tests the cohesive energies of 22 transition metals missed by 0.4 eV per atom on average, and a compound carries its elements' errors in proportion.", "A label such as Cs1 counts that element's sites, in the structure's order.", "The formation energy is relative to bcc Cs, bcc Rb, fcc Ag and grey As.", "Our list of phases has no other structure of this formula, so none was compared.", "The gap in r²SCAN+rVV10 is typically 20 to 30% too narrow, by our tests."], "values": {"formation_energy_eV_per_atom": -0.483, "energy_above_hull_meV_per_atom": 4, "cohesive_energy_eV_per_atom": 2.44, "band_gap_eV": 1.22, "gap_is_direct": false, "least_direct_gap_eV": 1.25, "density_g_per_cm3": 5.07, "volume_Å3_per_atom": 34.76, "magnetic_order": "none", "dimensions_of_bonding": 3, "is_polar": true, "nearest_neighbours_Å": {"Ag–As": 2.53, "Rb–As": 3.64, "Cs–As": 3.65, "Cs–Rb": 3.69}, "neighbours": {"Cs1": "4 As (1 at 3.72, 1 at 3.78 and 2 at 3.86 Å), 3 Cs (1 at 3.74 and 2 at 3.97 Å), 4 Ag (2 at 3.78 and 2 at 3.97 Å) and 2 Rb at 3.93 Å", "Cs2": "4 As (1 at 3.65, 1 at 3.67 and 2 at 3.70 Å), 3 Cs (1 at 3.74 and 2 at 3.93 Å) and 2 Ag at 3.80 Å", "Cs3": "3 Rb (1 at 3.69, 1 at 4.28 and 1 at 4.56 Å), 4 As (1 at 3.76, 1 at 3.80 and 2 at 3.82 Å), 4 Ag (2 at 3.77 and 2 at 3.95 Å) and 4 Cs (2 at 3.93 and 2 at 3.97 Å)", "Rb": "4 As (1 at 3.64, 2 at 3.68 and 1 at 3.72 Å), 7 Cs at 3.69 to 4.56 Å and 4 Ag (2 at 3.74 and 2 at 4.29 Å)", "Ag": "2 As at 2.53 Å (178° apart), 2 Ag at 3.13 and 3.16 Å, 1 Rb at 3.74 Å and 5 Cs at 3.77 to 3.97 Å", "As1 and As2": "2 Ag at 2.53 Å (76 to 77° apart), 6 Cs at 3.65 to 3.86 Å and 2 Rb at 3.64 to 3.72 Å"}, "lowest_mixture_of_other_formulas": [{"formula": "Cs2AgAs", "space_group": "Cmcm", "share_of_atoms": 0.75, "formation_energy_eV_per_atom": -0.496, "structure_is_by_analogy": true}, {"formula": "Rb2AgAs", "space_group": "Cmcm", "share_of_atoms": 0.25, "formation_energy_eV_per_atom": -0.463, "structure_is_by_analogy": true}], "energy_above_that_mixture_meV_per_atom": 4}, "structure": {"cell": {"a": 6.64, "b": 6.289, "c": 6.959, "beta": 106.84}, "sites": [["Cs", "1a", 0, 0, 0], ["Cs", "1a", 0.352, 0, 0.6657], ["Cs", "1b", 0.0766, 0.5, 0.3624], ["Rb", "1b", 0.7303, 0.5, 0.6927], ["Ag", "2c", 0.5393, 0.2489, 0.1854], ["As", "1a", 0.7804, 0, 0.4351], ["As", "1b", 0.3092, 0.5, 0.9301]], "relaxed_in": "r²SCAN+rVV10", "before_relaxation": {"source": "a calculated one from the Open Quantum Materials Database", "space_group": "Pm", "cell": {"a": 6.871, "b": 6.513, "c": 6.897, "beta": 107.02}, "sites": [["Cs", "1a", 0, 0, 0], ["Cs", "1a", 0.3433, 0, 0.6584], ["Cs", "1b", 0.0501, 0.5, 0.3676], ["Rb", "1b", 0.7069, 0.5, 0.7056], ["Ag", "2c", 0.5259, 0.2503, 0.1853], ["As", "1a", 0.768, 0, 0.4278], ["As", "1b", 0.289, 0.5, 0.9376]]}}, "notes_on_the_results": {"notes": ["No moments survive from a start with parallel spins.", "The band gap is indirect, from Γ to the zone-boundary point k = (0, 0, 0.5). The least direct gap lies at Γ. Here k is in the reciprocal axes of the conventional cell."], "on_the_method": {"known_error": "On compounds with a large volume per atom in our tests, it missed measured formation enthalpies by 0.06 eV per atom and volumes by 1.7% on average. Its competing phases and elements may have used any of our builds. Put on one zero, their energies agreed within 0.13 meV per atom in nine of ten, but about one magnetic run in fifty ended in another state."}}, "run_times": {"relaxation_and_ground_state": ["The learned potential PET-MAD, first guess at the structure, which DFT may not use (8 atoms): 12 s on 4 vCPUs (AMD EPYC).", "r²SCAN+rVV10 single point, 2 runs (8 atoms): 27 s (150 k-points) and 31 s (36 k-points, spin-polarised) on 4 vCPUs (Intel Xeon).", "r²SCAN+rVV10 relaxation (8 atoms, 36 k-points, 7 steps): 25 s on 4 vCPUs (Intel Xeon).", "r²SCAN+rVV10 single point with band energies (8 atoms, 36 k-points, bands at 99 k-points): 20 s on 16 vCPUs (Intel Xeon).", "r²SCAN+rVV10 single point with band energies (8 atoms, 36 k-points, bands at 20 k-points): 14 s on 4 vCPUs (Intel Xeon).", "Together these used 13 vCPU-minutes."]}}